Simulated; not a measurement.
{"series": "Fe adatoms at steps of Co", "what_changes": "the step", "about": "These values are gathered from the members' own records, and the series may have further members that aren't given here. A pair of members is compared in the methods that have both. The methods disagree on it if two put it in opposite orders, each by more than any stated margin, and it's otherwise too close to tell if one is within that margin. Signs are counted likewise. A percentage is null where the mean size is within the margin. Agreement between methods doesn't show that they're right.", "quantities": [{"quantity": "barrier for hopping along the step's foot, in eV", "methods_and_checks": ["Plane-wave PAW in the DFT code. Sites and paths were searched on a learned potential that was corrected to each member's first method, and were converged in every semilocal one, while any hybrid's values are single points. The steps lie only four to six rows apart, and wider terraces weren't tried. That, the slab's thinness and its k-mesh can each move a small value by a large part of itself. A barrier for hopping is the highest saddle on the lowest route that was found from the adatom's lowest site to a copy of it, less that site's energy. Against 5 measured barriers along steps, r²SCAN+rVV10's median error is 35% (0.27 eV), and against 10 measured Ehrlich–Schwoebel barriers it is 0.15 eV (120% of their mean size), with 0.68 eV the worst. PBEsol's are 39% and 136%, and RPBE's 30% and 98%. Always guessing the median measured value would err by 18% and 0.05 eV (44%), so both miss our marks. It was noticed afterwards that one measured descent probably counts from a trap at the step's brink. Counted so, r²SCAN+rVV10's median error falls to 0.10 eV (85%), which still misses. Real steps have kinks, at which descent can be easier."], "members": [{"member": "a B step (with a triangular microfacet) of Co(0001)", "RPBE": 0.257, "r²SCAN+rVV10": 0.286}, {"member": "a B step (with a triangular microfacet) of fcc Co(111)", "RPBE": 0.22, "r²SCAN+rVV10": 0.369}, {"member": "a close-packed step of fcc Co(100)", "RPBE": 0.292, "r²SCAN+rVV10": 0.334}, {"member": "an A step (with a square microfacet) of Co(0001)", "RPBE": 0.265, "r²SCAN+rVV10": 0.145}, {"member": "an A step (with a square microfacet) of fcc Co(111)", "RPBE": 0.22, "r²SCAN+rVV10": 0.185}], "agreement": {"margin": 0.02, "r²SCAN+rVV10 against RPBE": {"on_each_member's_sign": {"agree": 5, "disagree": 0}, "on_each_pair's_order": {"agree": 4, "disagree": 4, "too_close_to_tell": 2}, "mean_difference": 0.013, "mean_absolute_difference_as_percent_of_the_mean_size": 29.9, "mean_absolute_difference_in_changes_between_members_as_percent_of_their_mean_size": 325.4}}}, {"quantity": "Ehrlich–Schwoebel barrier, by a hop, in eV", "methods_and_checks": ["Plane-wave PAW in the DFT code. Sites and paths were searched on a learned potential that was corrected to each member's first method, and were converged in every semilocal one, while any hybrid's values are single points. The steps lie only four to six rows apart, and wider terraces weren't tried. That, the slab's thinness and its k-mesh can each move a small value by a large part of itself. An Ehrlich–Schwoebel barrier is the descent's saddle less that of the terrace's hop. Against 5 measured barriers along steps, r²SCAN+rVV10's median error is 35% (0.27 eV), and against 10 measured Ehrlich–Schwoebel barriers it is 0.15 eV (120% of their mean size), with 0.68 eV the worst. PBEsol's are 39% and 136%, and RPBE's 30% and 98%. Always guessing the median measured value would err by 18% and 0.05 eV (44%), so both miss our marks. It was noticed afterwards that one measured descent probably counts from a trap at the step's brink. Counted so, r²SCAN+rVV10's median error falls to 0.10 eV (85%), which still misses. Real steps have kinks, at which descent can be easier."], "members": [{"member": "a B step (with a triangular microfacet) of Co(0001)", "RPBE": 0.807, "r²SCAN+rVV10": 1.004}, {"member": "a B step (with a triangular microfacet) of fcc Co(111)", "RPBE": 0.818, "r²SCAN+rVV10": 1.074}, {"member": "a close-packed step of fcc Co(100)", "RPBE": 0.466, "r²SCAN+rVV10": 0.366}, {"member": "an A step (with a square microfacet) of Co(0001)", "RPBE": 0.741, "r²SCAN+rVV10": 1.063}, {"member": "an A step (with a square microfacet) of fcc Co(111)", "RPBE": 0.788, "r²SCAN+rVV10": 1.169}], "agreement": {"margin": 0.02, "r²SCAN+rVV10 against RPBE": {"on_each_member's_sign": {"agree": 5, "disagree": 0}, "on_each_pair's_order": {"agree": 5, "disagree": 2, "too_close_to_tell": 3}, "mean_difference": 0.211, "mean_absolute_difference_as_percent_of_the_mean_size": 34.7, "mean_absolute_difference_in_changes_between_members_as_percent_of_their_mean_size": 141.2}}}, {"quantity": "Ehrlich–Schwoebel barrier, by exchange, in eV", "methods_and_checks": ["Plane-wave PAW in the DFT code. Sites and paths were searched on a learned potential that was corrected to each member's first method, and were converged in every semilocal one, while any hybrid's values are single points. The steps lie only four to six rows apart, and wider terraces weren't tried. That, the slab's thinness and its k-mesh can each move a small value by a large part of itself. An Ehrlich–Schwoebel barrier is the descent's saddle less that of the terrace's hop. Against 5 measured barriers along steps, r²SCAN+rVV10's median error is 35% (0.27 eV), and against 10 measured Ehrlich–Schwoebel barriers it is 0.15 eV (120% of their mean size), with 0.68 eV the worst. PBEsol's are 39% and 136%, and RPBE's 30% and 98%. Always guessing the median measured value would err by 18% and 0.05 eV (44%), so both miss our marks. It was noticed afterwards that one measured descent probably counts from a trap at the step's brink. Counted so, r²SCAN+rVV10's median error falls to 0.10 eV (85%), which still misses. Real steps have kinks, at which descent can be easier."], "members": [{"member": "a B step (with a triangular microfacet) of Co(0001)", "RPBE": 0.303, "r²SCAN+rVV10": 0.228}, {"member": "a B step (with a triangular microfacet) of fcc Co(111)", "RPBE": 0.297, "r²SCAN+rVV10": 0.416}, {"member": "a close-packed step of fcc Co(100)", "RPBE": 0.2, "r²SCAN+rVV10": 0.122}, {"member": "an A step (with a square microfacet) of Co(0001)", "RPBE": 0.455, "r²SCAN+rVV10": 0.432}, {"member": "an A step (with a square microfacet) of fcc Co(111)", "RPBE": 0.465, "r²SCAN+rVV10": 0.587}], "agreement": {"margin": 0.02, "r²SCAN+rVV10 against RPBE": {"on_each_member's_sign": {"agree": 5, "disagree": 0}, "on_each_pair's_order": {"agree": 7, "disagree": 0, "too_close_to_tell": 3}, "mean_difference": 0.013, "mean_absolute_difference_as_percent_of_the_mean_size": 24.2, "mean_absolute_difference_in_changes_between_members_as_percent_of_their_mean_size": 86.3}}}, {"quantity": "energy at the step's foot, from the terrace, in eV", "methods_and_checks": ["Plane-wave PAW in the DFT code. Sites and paths were searched on a learned potential that was corrected to each member's first method, and were converged in every semilocal one, while any hybrid's values are single points. The steps lie only four to six rows apart, and wider terraces weren't tried. That, the slab's thinness and its k-mesh can each move a small value by a large part of itself. It is negative where the step's foot binds the adatom more strongly than the terrace does. It wasn't checked against measurements."], "members": [{"member": "a B step (with a triangular microfacet) of Co(0001)", "RPBE": -0.504, "r²SCAN+rVV10": -0.615}, {"member": "a B step (with a triangular microfacet) of fcc Co(111)", "RPBE": -0.431, "r²SCAN+rVV10": -0.577}, {"member": "a close-packed step of fcc Co(100)", "RPBE": -0.352, "r²SCAN+rVV10": -0.748}, {"member": "an A step (with a square microfacet) of Co(0001)", "RPBE": -0.567, "r²SCAN+rVV10": -0.512}, {"member": "an A step (with a square microfacet) of fcc Co(111)", "RPBE": -0.558, "r²SCAN+rVV10": -0.434}], "agreement": {"margin": 0.02, "r²SCAN+rVV10 against RPBE": {"on_each_member's_sign": {"agree": 5, "disagree": 0}, "on_each_pair's_order": {"agree": 1, "disagree": 8, "too_close_to_tell": 1}, "mean_difference": -0.0948, "mean_absolute_difference_as_percent_of_the_mean_size": 34.5, "mean_absolute_difference_in_changes_between_members_as_percent_of_their_mean_size": 222.8}}}, {"quantity": "adsorption energy at the step's foot, in eV", "methods_and_checks": ["Plane-wave PAW in the DFT code. Sites and paths were searched on a learned potential that was corrected to each member's first method, and were converged in every semilocal one, while any hybrid's values are single points. The steps lie only four to six rows apart, and wider terraces weren't tried. That, the slab's thinness and its k-mesh can each move a small value by a large part of itself. An adsorption energy is from the clean slab and the free atom, and is negative where the atom binds. Against 26 measured adsorption energies of metal atoms, nearly all on metals, r²SCAN+rVV10's median error is 26% (0.53 eV; always guessing the measured median gives 15%), and it binds too strongly in 21. That misses our mark of 10%."], "members": [{"member": "a B step (with a triangular microfacet) of Co(0001)", "RPBE": -3.994, "r²SCAN+rVV10": -4.735}, {"member": "a B step (with a triangular microfacet) of fcc Co(111)", "RPBE": -3.986, "r²SCAN+rVV10": -4.902}, {"member": "a close-packed step of fcc Co(100)", "RPBE": -4.087, "r²SCAN+rVV10": -4.764}, {"member": "an A step (with a square microfacet) of Co(0001)", "RPBE": -4.043, "r²SCAN+rVV10": -4.647}, {"member": "an A step (with a square microfacet) of fcc Co(111)", "RPBE": -4.118, "r²SCAN+rVV10": -4.7}], "agreement": {"margin": 0.02, "r²SCAN+rVV10 against RPBE": {"on_each_member's_sign": {"agree": 5, "disagree": 0}, "on_each_pair's_order": {"agree": 3, "disagree": 6, "too_close_to_tell": 1}, "mean_difference": -0.704, "mean_absolute_difference_as_percent_of_the_mean_size": 17.4, "mean_absolute_difference_in_changes_between_members_as_percent_of_their_mean_size": 225.5}}}]}